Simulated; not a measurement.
{"formula": "La2OSeF2", "space_group": "R-3m", "property": "quasiparticle band gap", "method": {"name": "G₀W₀ from r²SCAN, without phonons or spin–orbit coupling, but for the values that name the coupling", "program": "dft", "known_error": "In our tests on 25 oxides such as SnO₂, CaO and LaAlO₃, G₀W₀ from r²SCAN missed 12 measured band gaps by 0.4 eV on average, either way, and lay 0.3 above 13 edges of absorption."}, "notes": ["r²SCAN puts the empty f levels of La among the d levels and mixes the two, which GW on fixed orbitals can't undo. Where those states form the conduction bottom, the gap can come out too wide. In our tests on eleven such crystals, a start from HSE06 gave from 0.7 eV less to 0.5 more than one from r²SCAN, and 0.2 less in the median, where in other wide gaps it gives 0.2 to 0.5 more.", "For the gap with spin–orbit coupling, each band edge is moved as the coupling moves it in r²SCAN.", "Excitons absorb light below this gap: by some tens of meV in a covalent semiconductor, by up to several tenths of an eV in an oxide, and by 1 to 4 eV where molecular ions or separate groups, such as NO₂⁻ or VO₄³⁻, hold them.", "The DFT code gives the quasiparticle levels, and our own scripts extrapolate them in plane waves and k-points and interpolate them onto a denser mesh of k-points.", "Coordinates of k are in the reciprocal axes of the conventional cell."], "caution": "The crystal's structure or ground state is in some doubt; see the notes after the results.", "structure": {"cell": {"a": 4.154, "c": 44.643}, "sites": [["La", "6c", 0, 0, 0.1332], ["La", "6c", 0, 0, 0.2934], ["O", "6c", 0, 0, 0.1862], ["Se", "6c", 0, 0, 0.4207], ["F", "6c", 0, 0, 0.0358], ["F", "6c", 0, 0, 0.348]], "relaxed_in": "r²SCAN", "starting_structure": "a calculated one from the Open Quantum Materials Database"}, "values": {"band_gap_eV": 4.48, "gap_type": "indirect", "valence_top_at": "Γ", "conduction_bottom_at": "near k = (0.33, 0.33, 0)", "least_direct_gap_eV": 5.52, "least_direct_gap_at": "near k = (0.33, 0.31, 1.33)", "numerical_error_eV": 0.24, "quasiparticle_weight_at_valence_top": 0.79, "quasiparticle_weight_at_conduction_bottom": 0.81, "gap_between_the_same_states_in_r²SCAN_eV": 3.07, "gap_between_the_same_states_with_bare_exchange_eV": 10.5, "band_gap_with_spin_orbit_eV": 4.36, "least_direct_gap_with_spin_orbit_eV": 5.4}, "ground_state": {"method": "r²SCAN", "program": "dft", "energy_above_hull_meV_per_atom": 16, "band_gap_eV": 3.07, "magnetic_order": "none"}, "notes_on_the_results": {"notes": ["On 128 k-points, with the screening and the empty bands cut off at 100 eV, G₀W₀'s gap is an unconverged 4.46 eV. Extrapolating the mesh, from 25 and 128 points, changes that by 0.00 eV. Extrapolating the basis, by runs with harder PAW files and cutoffs of up to 260 eV on a coarser mesh, and by a remainder that is fitted to higher cutoffs in small cells, changes it by +0.01 eV. An edge lies between the mesh's points, where the correction is interpolated. The numerical error is about ±0.24 eV, mostly from carrying the basis's effect from the coarser mesh to the edge states.", "The remaining notes are on the crystal's structure and ground state.", "The crystal lies 16 meV per atom above another structure of this formula, one from OQMD in space group P6_3/m."]}, "run_times": {"this_property": ["G₀W₀@r²SCAN quasiparticle energies with their ground state, 5 runs (12 atoms): from 10 s (4 k-points, 563 bands, 100 eV screening cutoff) to 41 s (4 k-points, 1,128 bands, 165 eV screening cutoff) on 4 vCPUs (AMD EPYC), summing to 2.3 min.", "G₀W₀@r²SCAN quasiparticle energies with their ground state (12 atoms, 4 k-points, 2,175 bands, 260 eV screening cutoff): 46 s on 16 vCPUs (AMD EPYC).", "G₀W₀@r²SCAN quasiparticle energies with their ground state (12 atoms, 128 k-points, 563 bands, 100 eV screening cutoff): 56 s on 60 vCPUs (AMD EPYC).", "r²SCAN single point with band energies, 3 runs (12 atoms, 49 k-points): from 6 s (bands at 5 k-points) to 7 s (bands at 2 k-points) on 4 vCPUs (AMD EPYC), summing to 20 s.", "r²SCAN+SOC single point with band energies (12 atoms, 49 k-points, with a search for the band edges over many further k-points): 11 s on 16 vCPUs (AMD EPYC).", "Together these used 82 vCPU-minutes."]}}